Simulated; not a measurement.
{"formula": "IrAuB", "space_group": "Fddd", "property": "electric field gradients and quadrupole couplings", "method": {"name": "r²SCAN", "program": "dft", "known_error": "These runs use's own PAW data, which differ from the ground state's."}, "notes": ["The gradients are for atoms at rest. Vzz is the tensor's principal value of largest size. A coupling is the size of eQVzz/h, for the isotope's tabulated quadrupole moment Q (Stone, IAEA, INDC(NDS)-0833, 2021).", "Spin–orbit coupling is left out, which can move the gradients at and beside Ir and Au. In our tests it moved some heavy elements' by next to nothing, and Bi's in Bi₂Se₃ by over half."], "caution": "Some of these results are doubtful; see the notes after them.", "structure": {"origin_choice": 2, "cell": {"a": 6.706, "b": 9.273, "c": 10.244}, "sites": [["Ir", "16g", 0.125, 0.125, 0.4901], ["Au", "16c", 0, 0, 0], ["B", "16f", 0.125, 0.4473, 0.125]], "relaxed_in": "r²SCAN", "starting_structure": "a calculated one from the Alexandria database"}, "values": {"sites": {"Ir": {"Vzz_1e21_V_per_m2": 5.32, "asymmetry": 0.33, "isotope": "191Ir", "quadrupole_coupling_size_MHz": 105, "highest_NQR_line_MHz": 53.4}, "Au": {"Vzz_1e21_V_per_m2": 20.2, "asymmetry": 0.61, "Vzz_axis": "at 81° to its shortest bond (to B)", "isotope": "197Au", "quadrupole_coupling_size_MHz": 267, "highest_NQR_line_MHz": 141}, "B": {"Vzz_1e21_V_per_m2": 1.16, "asymmetry": 0.74, "isotope": "11B", "quadrupole_coupling_size_MHz": 1.13, "highest_NQR_line_MHz": 0.617}}}, "ground_state": {"method": "r²SCAN", "program": "dft", "energy_above_hull_meV_per_atom": 79, "magnetic_order": "none"}, "notes_on_the_results": {"notes": ["By Löwdin's projections in the DFT code, Au's d orbitals hold 9.62 electrons, and dxy + dx²−y² − (dxz + dyz)/2 − dz² is −0.15, with z along the axis of Vzz. These counts move charge from anions to cations, so they compare only between sites with like neighbours, and to about 0.03 electron. A positive imbalance makes Vzz more positive, but uneven p orbitals, which aren't counted, often outweigh it.", "The gradient at Au is less sure than the known error says. Those of linear gold(I) were 11 to 38% too small, and those of square-planar gold(III) up to 1.9 mm/s off, most of all where the measured one is near zero.", "The gradient at Ir is less sure than the known error says.", "At Ir and B, a coarser mesh of k-points may change the gradient by up to a quarter, or by 0.04 × 10²¹ V/m² where it is small.", "The remaining notes are on the crystal's structure and ground state.", "The crystal's relaxation began in space group Fdd2 with 12 atoms in the primitive cell, and ended within 0.03 Å of the higher symmetry of space group Fddd."]}, "run_times": {"this_property": ["r²SCAN single point with electric field gradients (12 atoms, 1,215 k-points): 1.9 min on 4 vCPUs (Intel Xeon).", "r²SCAN single point with electric field gradients on a coarser k-mesh as a check (12 atoms, 576 k-points): 56 s on 4 vCPUs (Intel Xeon).", "r²SCAN single point (12 atoms, 576 k-points): 28 s on 16 vCPUs (Intel Xeon).", "Together these used 19 vCPU-minutes."]}}